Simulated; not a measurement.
{"formula": "C5H6Br2N2O2", "space_group": "Pnma", "property": "refractive index and optical absorption", "method": {"name": "r²SCAN+rVV10 by independent particles, moved to HSE06's gap, without excitons, local fields, phonons or spin–orbit coupling", "program": "dft", "known_error": "In our tests on three crystals of molecules or rare-gas atoms the refractive index was 6 to 9% too high, partly because their relaxed cells are denser than the measured ones."}, "notes": ["Local fields, which are strong in a molecule or a molecular ion, would lower the index most along its bonds, and can halve the birefringence, though they hardly changed a carbonate's.", "The onsets rest on HSE06's gap, which is too narrow in such crystals, and leave out excitons, which lower a real edge and so take back much of that error, or reverse it. In our two tests, that gap lay 0.3 and 0.4 eV above the measured edge of absorption.", "The remaining notes are on the crystal's structure and ground state.", "In a crystal of molecules, the gap in r²SCAN+rVV10 was typically 35 to 45% narrower than by G₀W₀ in our tests."], "values": {"refractive_index_at_long_wavelengths": 1.74, "electronic_permittivity": 3.03, "refractive_index_at_589_nm": 1.77, "refractive_index_at_589_nm_by_polarisation": {"along a": 1.89, "along b": 1.56, "along c": 1.84}, "birefringence_at_long_wavelengths": 0.306, "birefringence_at_589_nm": 0.333, "abbe_number": 36, "onset_of_direct_absorption_at_1_per_μm_eV": 5.0, "onset_above_band_gap_eV": 0.71, "onset_of_direct_absorption_at_10_per_μm_eV": 5.13, "direct_absorption_at_589_nm_per_μm": 0, "efficiency_of_an_ideal_solar_cell_0.5_μm_thick_by_direct_absorption_percent": 0.0}, "structure": {"cell": {"a": 7.877, "b": 7.482, "c": 13.182}, "sites": [["C", "4c", 0.1316, 0.25, 0.0575], ["C", "4c", 0.2993, 0.25, 0.1174], ["C", "4c", 0.3533, 0.25, 0.9402], ["C", "8d", 0.1867, 0.5821, 0.6817], ["H", "8d", 0.0678, 0.5862, 0.7239], ["H", "8d", 0.1894, 0.0387, 0.6357], ["H", "8d", 0.2101, 0.0784, 0.2367], ["O", "4c", 0.4201, 0.25, 0.8576], ["O", "4c", 0.4906, 0.25, 0.4053], ["N", "4c", 0.1746, 0.25, 0.9575], ["N", "4c", 0.4229, 0.25, 0.0338], ["Br", "4c", 0.0282, 0.25, 0.8487], ["Br", "4c", 0.1567, 0.25, 0.4473]], "relaxed_in": "r²SCAN+rVV10", "starting_structure": "a measured one from the Crystallography Open Database"}, "ground_state": {"method": "r²SCAN+rVV10", "program": "dft", "energy_above_hull_meV_per_atom": 344, "magnetic_order": "none"}, "notes_on_the_results": {"notes": ["Every transition is moved up by 1.17 eV, which makes the least direct gap 4.29 eV, as in HSE06. That is also its band gap.", "The transition across r²SCAN+rVV10's least direct gap, at Γ, is forbidden or nearly so: its Kane energy 2|p|²/m is under 0.01 eV. The first transition at that point whose mean Kane energy is 1 eV or more lies 0.75 eV higher.", "Direct absorption that is under 1 per μm, but can still matter in a thick piece, begins at the least direct gap of 4.29 eV.", "Some polarisation reaches 1 per μm at 4.99 eV, and at 5.25 eV all of them do, a spread of 0.26 eV. By axis, it is first reached at 4.99 eV along a, 5.25 eV along b and 5.03 eV along c.", "Up to 11 eV, the mean ε₂, smoothed by 0.1 eV, has 5 peaks, of which the lowest in energy and the most prominent are 1.0 at 5.3 eV, 3.1 at 6.4 eV, 2.3 at 8.2 eV and 4.3 at 9.8 eV.", "The remaining notes are on the crystal's structure and ground state.", "Its volume ends 8% smaller than in the measured structure from which it began. The calculation leaves out thermal and zero-point expansion."]}, "run_times": {"this_property": ["HSE06 single point with band energies (68 atoms, 8 k-points, bands at 4 k-points): 47 s on 32 vCPUs (Intel Xeon).", "r²SCAN+rVV10 single point with independent-particle optics (68 atoms, 24 k-points, 12-point k-mesh for the optics, 302 bands, k·p interpolation between the k-points): 42 s on 16 vCPUs (AMD EPYC).", "r²SCAN+rVV10 single point with independent-particle optics (68 atoms, 24 k-points, 1 k-point for the optics, 99 empty bands): 43 s on 16 vCPUs (Intel Xeon).", "Together these used 48 vCPU-minutes."]}}